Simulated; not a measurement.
{"formula": "Sn2SeS3", "space_group": "Cm", "property": "spin–orbit splittings at the band edges", "method": {"name": "r²SCAN with spin–orbit coupling", "program": "dft", "known_error": "In our tests on 11 semiconductors with no atom heavier than tellurium, r²SCAN's split-off energies were typically 5% under the measured ones (in Carrier and Wei, arXiv:cond-mat/0403409), while its gaps are usually too narrow, and its spin splittings have had only one test against measurement (Sakano et al., arXiv:1205.3005)."}, "notes": ["The bands, and so the gap, were made self-consistent with spin–orbit coupling, with no atom moved.", "Coordinates of k are in the reciprocal axes of the conventional cell.", "The remaining notes are on the crystal's structure and ground state.", "The gap in r²SCAN+rVV10 is typically 20 to 30% too narrow, by our tests."], "caution": "The crystal's structure or ground state is in some doubt; see the notes after the results.", "structure": {"cell": {"a": 13.688, "b": 3.704, "c": 6.407, "beta": 117.83}, "sites": [["Sn", "2a", 0, 0, 0], ["Sn", "2a", 0.5004, 0, 0.4974], ["Se", "2a", 0.1332, 0, 0.7982], ["S", "2a", 0.3799, 0, 0.711], ["S", "2a", 0.6196, 0, 0.2848], ["S", "2a", 0.8798, 0, 0.2128]], "relaxed_in": "r²SCAN+rVV10", "starting_structure": "a calculated one from the Open Quantum Materials Database"}, "values": {"r²SCAN_gap_without_the_coupling_eV": 1.41, "r²SCAN_gap_with_the_coupling_eV": 1.38, "valence_top_at": "zone-boundary point k = (1, 0, 0)", "conduction_bottom_at": "near k = (0.11, 0.47, −0.52)", "valence_spin_splitting_meV": 0, "valence_spin_splitting_coefficient_α_eV_Å": 0.07, "conduction_spin_splitting_meV": 4}, "ground_state": {"method": "r²SCAN+rVV10", "program": "dft", "energy_above_hull_meV_per_atom": 7, "magnetic_order": "none"}, "notes_on_the_results": {"notes": ["Without the coupling, neither edge is a threefold level that lies clear of the other bands, so no split-off energy is given.", "Spins at the valence edge: the band's two branches lie within 1 meV of each other. Near the zone-boundary point k = (1, 0, 0) they part by 2αk, with a linear coefficient α of 0.07 eV Å along [0 1 0] and next to nothing across it. The spins keep mostly to one axis, roughly along [2 0 −3]. Their component along it makes up 98% of their squared length, with each direction of k weighted by its splitting squared. Rashba's pattern makes up 45% of the spins' squared length, with the same weights.", "Spins at the conduction edge: the band's two branches lie 4.3 meV apart. The edge is a valley away from the k-points at which time reversal makes them meet, so it has no linear coefficient. Of such points the band comes nearest to the edge at Γ, 100 meV higher, near which its branches part by 2αk, with α of 0.10 eV Å along [0 1 0], under 0.05 along [0 0 1], and next to nothing at right angles to both.", "The remaining notes are on the crystal's structure and ground state.", "The crystal's relaxation moved far from the starting structure."]}, "run_times": {"this_property": ["r²SCAN single point, 2 runs (6 atoms): 8 s (60 k-points) and 18 s (240 k-points) on 4 vCPUs (AMD EPYC).", "r²SCAN single point with band energies, 3 runs (6 atoms, 60 k-points): from 8 s (bands at 11 k-points) to 17 s (bands at 113 k-points) on 4 vCPUs (AMD EPYC), summing to 34 s.", "r²SCAN+SOC single point with band energies (6 atoms, 60 k-points, with a search for the band edges over many further k-points): 23 s on 16 vCPUs (AMD EPYC).", "Together these used 10 vCPU-minutes."]}}